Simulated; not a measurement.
{"material": "amorphous Si₇₆Ga₂₄ oxide", "family": "optical oxide films and glasses", "design": {"base": "Si", "second": "Ga", "second_percent": 24, "third": null, "third_percent": 0, "fourth": null, "fourth_percent": 0}, "nominal_atomic_percent": {"Ga": 8.33, "O": 65.28, "Si": 26.39}, "method": "One cell of this glass, which learned potentials quenched from the melt and DFT then relaxed. One cell's values scatter about the glass's. Springs kept the hot anions from pairing. So fast a quench leaves more disorder than a real glass has, and the composition may really crystallise or unmix. VASP then calculated the cells in r²SCAN+rVV10 at one k-point, without spin. A cell counts as relaxed if no force is over 0.15 eV/Å. A learned potential proposes how the ions follow a strain or a field, and directions in which it slides are pinned. That can leave one cell's modulus a fifth too high. The moduli are Voigt's averages, an upper bound. Neighbours are counted within 1.32 times the cation's usual distance to its three nearest anions, and their means are over the cations. The mean bond length averages each kind of bond's median. The formation energy is from the elements' crystals and molecules, whose runs had their own cutoff and k-meshes, with no correction. The electrons' responses are plain r²SCAN's. The spectrum is of independent electrons on a finer mesh, with the empty bands raised by HSE06's shift. Tauc's line is fitted where α is 30,000 to 100,000 per cm, and no gap is given where it ends well below the cells' lowest transitions. The index is at 633 nm, from ε∞ in a finite field, with that spectrum's dispersion.", "check_against_measurements": {"summary": "Against measurements on dense films and bulk glasses of oxides and oxynitrides, this method's mean error, and its root-mean-square error in a change, were: density 1% low and 5% (45 cases); Young's modulus 18% low and 21% (29 cases); index 1% high and 3% (34 cases); dielectric constant κ 3% low and 37% (76 cases); Tauc gap 13% low and 23% (31 cases, and 1 with no value). Over amorphous materials of all sorts, they were 1% high and 2% for 50 bond lengths, and 1% high and 13% for 53 coordination numbers. No formation energy or thermal conductivity was compared.", "properties": {"density": {"bar": "met", "least_change_taken_as_resolved": "12%"}, "Young's modulus": {"bar": "missed, with an error in a change of 21% (23% among films), against a bar of 11% and 64% for predicting no change", "least_change_taken_as_resolved": "26%"}, "refractive index": {"bar": "missed, with an error in a change of 4.1% among films, against a bar of 3.5% and 19% for predicting no change", "least_change_taken_as_resolved": "7%"}, "dielectric constant κ": {"bar": "missed, with an error in a change of 37% (45% among films), against a bar of 15% and 90% for predicting no change", "least_change_taken_as_resolved": "57%"}, "Tauc gap": {"bar": "missed, with an error in a change of 23%, against a bar of 9% and 39% for predicting no change", "least_change_taken_as_resolved": "26%"}, "mean bond length": {"bar": "missed, with an error in a change of 2.7% among films, against a bar of 2% and 22% for predicting no change", "least_change_taken_as_resolved": "4%"}, "mean coordination number": {"bar": "missed, with an error in a change of 13% (15% among films), against a bar of 10% and 69% for predicting no change", "least_change_taken_as_resolved": "17%"}}}, "atoms_in_the_cell": {"Ga": 8, "O": 64, "Si": 26}, "density_g_per_cm3": 2.789, "youngs_modulus_gpa": 65.571, "mean_coordination": 4.0, "mean_bond_length_angstrom": 1.677, "formation_energy_ev_per_atom": -2.737, "bulk_modulus_gpa": 40.228, "shear_modulus_gpa": 26.691, "failures": [], "structure_from_the_learned_potential": {"cubic_cell_side_angstrom": 11.161, "positions_angstrom": {"Ga": [[1.498, 7.55, 5.611], [3.698, 5.909, 3.802], [1.028, 3.393, 8.443], [0.716, 10.776, 6.033], [8.886, 3.377, 3.854], [4.07, 3.514, 8.63], [6.507, 4.796, 3.301], [1.718, 1.408, 3.318]], "O": [[9.29, 5.918, 7.324], [10.14, 10.446, 5.889], [5.197, 9.677, 4.874], [2.729, 6.964, 6.751], [0.287, 2.554, 7.068], [8.897, 7.416, 5.251], [5.223, 9.899, 11.114], [7.086, 2.932, 3.587], [1.087, 4.54, 2.256], [9.605, 2.467, 5.172], [2.708, 11.086, 3.33], [4.934, 6.966, 4.572], [6.185, 8.023, 9.513], [8.539, 7.425, 2.701], [1.514, 9.329, 4.934], [3.638, 0.558, 7.04], [4.9, 6.254, 11.053], [0.436, 8.405, 10.984], [10.742, 4.283, 9.04], [0.884, 1.234, 5.003], [1.882, 6.12, 4.317], [8.064, 4.64, 9.113], [0.938, 9.349, 2.302], [9.377, 3.432, 2.136], [0.257, 1.465, 2.291], [2.516, 4.557, 8.13], [2.759, 4.613, 0.018], [7.023, 0.111, 3.614], [9.017, 8.666, 7.517], [5.102, 1.689, 2.695], [7.363, 8.346, 0.586], [0.016, 7.526, 6.547], [7.602, 1.421, 1.54], [4.77, 3.887, 1.402], [6.035, 8.516, 2.742], [7.652, 3.616, 0.215], [2.47, 2.16, 8.827], [1.285, 11.003, 7.731], [4.785, 4.28, 3.886], [4.934, 2.815, 7.214], [5.52, 3.752, 9.729], [0.59, 3.856, 4.722], [10.556, 6.004, 3.711], [0.446, 5.707, 0.171], [3.375, 8.561, 3.32], [0.501, 11.131, 0.193], [5.834, 0.948, 5.639], [8.159, 5.148, 4.145], [1.492, 6.755, 9.148], [3.646, 8.325, 9.801], [2.796, 2.835, 3.104], [9.746, 1.76, 0.164], [9.979, 6.678, 9.658], [7.57, 2.002, 9.408], [3.452, 6.082, 2.043], [8.618, 0.146, 7.889], [4.25, 6.206, 8.596], [7.477, 10.425, 10.003], [0.896, 2.868, 0.163], [6.499, 6.038, 2.006], [2.664, 9.736, 0.56], [5.95, 0.441, 8.194], [7.549, 10.039, 5.877], [3.281, 10.955, 9.532]], "Si": [[6.611, 9.201, 10.591], [6.413, 10.737, 5.017], [2.143, 9.611, 3.384], [4.908, 8.439, 3.889], [0.306, 6.926, 10.274], [8.615, 2.578, 0.989], [7.088, 7.556, 1.97], [1.054, 9.656, 0.681], [1.257, 4.402, 0.65], [3.721, 9.773, 10.523], [0.091, 1.493, 0.705], [6.692, 1.48, 2.851], [7.124, 3.516, 9.837], [9.52, 5.316, 8.82], [7.411, 0.479, 8.906], [4.306, 3.089, 2.754], [0.722, 5.093, 3.699], [8.873, 10.133, 6.803], [2.602, 0.566, 8.286], [9.603, 7.383, 6.718], [9.049, 6.541, 3.935], [4.046, 5.249, 0.821], [0.008, 2.555, 5.529], [5.111, 1.234, 7.04], [4.812, 7.192, 9.742], [2.664, 6.229, 8.158]]}}, "structure_relaxed_by_dft": {"cubic_cell_side_angstrom": 11.124, "positions_angstrom": {"Ga": [[1.494, 7.521, 5.588], [3.697, 5.867, 3.804], [0.996, 3.37, 8.453], [0.718, 10.728, 6.021], [8.871, 3.355, 3.853], [4.03, 3.515, 8.614], [6.495, 4.774, 3.311], [1.715, 1.399, 3.304]], "O": [[9.254, 5.894, 7.292], [10.104, 10.407, 5.856], [5.17, 9.638, 4.86], [2.743, 6.963, 6.729], [0.27, 2.534, 7.066], [8.871, 7.414, 5.231], [5.216, 9.851, 11.076], [7.067, 2.905, 3.574], [1.093, 4.52, 2.243], [9.558, 2.402, 5.165], [2.723, 11.044, 3.297], [4.952, 6.924, 4.558], [6.177, 8.006, 9.439], [8.521, 7.402, 2.68], [1.517, 9.301, 4.921], [3.615, 0.566, 7.014], [4.908, 6.262, 11.017], [0.422, 8.386, 10.946], [10.667, 4.265, 9.035], [0.898, 1.222, 4.998], [1.887, 6.071, 4.324], [7.993, 4.656, 9.092], [0.924, 9.317, 2.302], [9.362, 3.428, 2.132], [0.242, 1.471, 2.285], [2.47, 4.543, 8.09], [2.766, 4.614, 11.123], [7.0, 0.088, 3.591], [8.983, 8.647, 7.512], [5.085, 1.665, 2.657], [7.348, 8.302, 0.561], [0.022, 7.505, 6.545], [7.592, 1.408, 1.52], [4.769, 3.873, 1.388], [6.015, 8.488, 2.716], [7.619, 3.627, 0.233], [2.456, 2.152, 8.817], [1.275, 10.945, 7.73], [4.773, 4.242, 3.883], [4.914, 2.829, 7.196], [5.469, 3.743, 9.725], [0.552, 3.829, 4.703], [10.54, 6.007, 3.696], [0.44, 5.696, 0.171], [3.359, 8.503, 3.314], [0.518, 11.103, 0.188], [5.803, 0.956, 5.606], [8.152, 5.13, 4.145], [1.475, 6.742, 9.114], [3.638, 8.299, 9.737], [2.785, 2.831, 3.084], [9.72, 1.773, 0.141], [9.921, 6.671, 9.628], [7.536, 2.013, 9.396], [3.457, 6.064, 2.04], [8.603, 0.174, 7.859], [4.231, 6.151, 8.574], [7.463, 10.404, 9.968], [0.91, 2.863, 0.141], [6.479, 6.005, 2.0], [2.661, 9.681, 0.566], [5.934, 0.45, 8.159], [7.511, 10.012, 5.876], [3.288, 10.933, 9.515]], "Si": [[6.605, 9.166, 10.537], [6.383, 10.7, 4.999], [2.143, 9.573, 3.372], [4.899, 8.397, 3.874], [0.29, 6.913, 10.236], [8.593, 2.582, 0.982], [7.069, 7.523, 1.949], [1.047, 9.624, 0.684], [1.264, 4.396, 0.64], [3.713, 9.734, 10.487], [0.096, 1.497, 0.694], [6.674, 1.457, 2.828], [7.074, 3.523, 9.824], [9.457, 5.307, 8.799], [7.392, 0.497, 8.877], [4.298, 3.07, 2.733], [0.721, 5.067, 3.685], [8.844, 10.109, 6.785], [2.59, 0.563, 8.271], [9.566, 7.368, 6.703], [9.031, 6.53, 3.921], [4.057, 5.242, 0.81], [11.121, 2.523, 5.524], [5.088, 1.248, 7.012], [4.808, 7.169, 9.685], [2.644, 6.209, 8.126]]}}, "run_times": ["melt and quench on the learned potential PET-MAD-S 1.6 (with VASP's single points, to correct its pressure), 6 runs (98 atoms): 6,916 to 8,238 s each on 4 vCPUs (AMD EPYC).", "r²SCAN+rVV10 relaxation in VASP, 6 runs (98 atoms): 669 to 1,645 s each on 16 vCPUs (AMD EPYC, Intel Xeon).", "r²SCAN response to a field in VASP, 4 runs (98 atoms): 1,512 to 1,990 s each on 16 vCPUs (AMD EPYC, Intel Xeon).", "r²SCAN+rVV10 force constants in VASP, 4 runs (98 atoms): 1,116 to 1,281 s each on 16 vCPUs (AMD EPYC).", "r²SCAN+rVV10 elastic constants in VASP, 6 runs (98 atoms): 1,374 to 2,326 s each on 16 vCPUs (AMD EPYC, Intel Xeon).", "HSE06 levels in VASP, 4 runs (98 atoms): 197 to 284 s each on 16 vCPUs (AMD EPYC, Intel Xeon).", "r²SCAN optical spectrum in VASP, 4 runs (98 atoms): 383 to 960 s each on 16 vCPUs (AMD EPYC, Intel Xeon)."]}